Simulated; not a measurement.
{"formula": "RbFeCl3·2H2O", "space_group": "Pcca", "property": "electronic permittivity and Born charges", "method": {"name": "HSE06 perturbation theory, with the ions held, on the structure from r²SCAN+U (U = 2.5 eV on Fe), in its magnetic order", "program": "dft", "known_error": "In our tests of HSE06 on 15 magnetic insulators, beside four in which it gave no value or didn't finish, the electronic permittivity was typically 6% from the measured one, and no crystal's mean error was much over 10%, except in two compounds of Eu, whose values were 20 and 51% too high, but no tested crystal was molecular or hydrogen-bonded."}, "notes": ["The indices and the reflectance, at normal incidence, hold well below the gap and above the vibrations, and the polarisability is by Clausius and Mossotti's relation. A single permittivity is a mean over directions, and the single index and the reflectance follow from the mean electronic permittivity. The principal indices are listed lowest first, and the birefringence is their spread.", "Tensors have x along a and y in the plane of a and b, and a Born tensor is that of the atom at its site's listed position, with a row for each direction of the field. An element's sites are numbered in the structure's order.", "The structure's stability wasn't tested in HSE06.", "The remaining notes are on the crystal's structure and ground state.", "In our tests on five chlorides and bromides, the gap in r²SCAN with a U was up to 1.5 eV too narrow.", "r²SCAN+U can choose the wrong magnetic order, or give one to a crystal that really has none."], "caution": "Some of these results are doubtful; see the notes after them.", "structure": {"cell": {"a": 8.923, "b": 6.907, "c": 11.308}, "sites": [["Rb", "4d", 0.25, 0, 0.1517], ["Fe", "4c", 0, 0.4693, 0.25], ["O", "8f", 0.0717, 0.3146, 0.8691], ["H", "8f", 0.0227, 0.3041, 0.9462], ["H", "8f", 0.1791, 0.299, 0.8835], ["Cl", "4e", 0.25, 0.5, 0.1486], ["Cl", "8f", 0.0869, 0.2129, 0.3904]], "relaxed_in": "r²SCAN+U (U = 2.5 eV on Fe)", "starting_structure": "a measured one, of the deuterated compound, from the Crystallography Open Database"}, "values": {"electronic_permittivity": 2.66, "refractive_index": 1.63, "principal_refractive_indices": [1.579, 1.643, 1.674], "birefringence": 0.095, "reflectance_below_the_gap": 0.058, "electronic_polarisability_Å3_per_formula_unit": 14.8, "electronic_permittivity_tensor": [[2.8, 0, 0], [0, 2.49, 0], [0, 0, 2.7]], "born_charges_e": [{"site": "Rb", "mean": 1.28, "tensor": [[1.23, -0.08, 0], [-0.12, 1.42, 0], [0, 0, 1.2]]}, {"site": "Fe", "mean": 2.19, "tensor": [[2.32, 0, -0.01], [0, 2.02, 0], [0.2, 0, 2.24]]}, {"site": "O", "mean": -1.14, "tensor": [[-1.33, 0.14, 0.16], [0.12, -1.05, 0.25], [0.3, 0.19, -1.03]]}, {"site": "H1", "mean": 0.6, "tensor": [[0.51, 0.07, -0.32], [0.12, 0.37, -0.14], [-0.35, -0.19, 0.91]]}, {"site": "H2", "mean": 0.59, "tensor": [[1.11, -0.18, -0.01], [-0.18, 0.37, 0.03], [-0.19, 0.06, 0.28]]}, {"site": "Cl1", "mean": -1.13, "tensor": [[-1.62, -0.17, 0], [-0.22, -0.8, 0], [0, 0, -0.98]]}, {"site": "Cl2", "mean": -1.22, "tensor": [[-1.25, 0.13, -0.03], [0.08, -1.01, 0.17], [-0.12, 0.29, -1.39]]}]}, "ground_state": {"method": "r²SCAN+U", "program": "dft", "energy_above_hull_meV_per_atom": 0, "magnetic_order": "antiferromagnetic"}, "notes_on_the_results": {"notes": ["The field's k-mesh was a little too coarse. So HSE06's response is corrected by half of the change that PBEsol+U shows from that mesh to a converged one, since HSE06's electronic permittivity changed by about that share in our tests. Uncorrected, the mean electronic permittivity is 2.65."]}, "run_times": {"this_property": ["HSE06 single point (44 atoms, 4 k-points, spin-polarised): 4.3 min on 16 vCPUs (AMD EPYC).", "HSE06 DFPT permittivity and Born charges with their ground state (44 atoms, 4 k-points, spin-polarised): 56 min on 32 vCPUs (AMD EPYC).", "PBEsol+U single point, 2 runs (44 atoms, 18 k-points, spin-polarised): 49 to 50 s each on 4 vCPUs (AMD EPYC).", "PBEsol+U single point (44 atoms, 72 k-points, spin-polarised): 38 s on 16 vCPUs (AMD EPYC).", "PBEsol+U search for the lowest filling of the orbitals (44 atoms, 4 k-points, spin-polarised, light settings): 71 s on 4 vCPUs (AMD EPYC).", "PBEsol+U single point with band energies, 2 runs (44 atoms, 72 k-points, spin-polarised): 51 s (bands at 16 k-points) and 76 s (bands at 40 k-points) on 16 vCPUs (AMD EPYC).", "PBEsol+U DFPT permittivity and Born charges with their ground state, 2 runs (44 atoms, spin-polarised): 2.8 min (4 k-points) and 9.2 min (18 k-points, 4×4×4 k-mesh for the field's response in a reduced basis) on 16 vCPUs (AMD EPYC).", "Together these used 35 vCPU-hours."]}}